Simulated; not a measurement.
{"title": "A matched pair for the selective deposition of Mo: MoO₂Cl₂, with Si(nBu)(OH)₃ as the inhibitor, on Mo(110) and on Si₃N₄", "precursor": "MoO₂Cl₂ [dichlorodioxomolybdenum]", "inhibitor": "Si(nBu)(OH)₃ [butyltrihydroxysilane]", "co-reactant": "H₂ [hydrogen]", "series": ["Selective deposition: MoO₂Cl₂ [dichlorodioxomolybdenum], after each inhibitor, on two surfaces. The first is bare Mo(110), and the second is amorphous Si₃N₄ with 4.3 NH₂ and 4.3 NH per nm²"], "method": "Plane-wave PAW DFT, on periodic slabs. Learned potentials quenched any glass and proposed the poses and paths, and r²SCAN+rVV10 refined the lowest, so it gives the structures, bond lengths and charges. The other functionals' energies are single points on those structures, with hybrids only where the slab has a gap. A lower pose or path may exist, and only a few sorts of first reaction were searched. On a layer those were up to three sorts at what is left of the surface, and one attack on the inhibitor.", "known_errors": "Such calculations failed our test of whether they predict a measured selectivity. A kinetic rule, which we fixed beforehand, turned their energies into a call of growth on one surface, on the other, or with no selectivity. It was right for 22 of 50 published cases (44%), where always saying “no selectivity” is right for 25. Of the 25 selective cases it got 6 and had 3 backwards, and it called 9 of the other 25 selective. Where all the functionals agreed it was right for 19 of 38. On 24 further cases it got 11, as does that same guess. This tests the slabs, the energies and that rule together, and says nothing of any one energy's accuracy. The simpler comparisons of rates that are given here weren't tested themselves, and neither they nor the methods' agreement should be read as a forecast of whether or where a film grows. Each surface is one small, ideal patch, which is taken to stay as it is. A rate is that of the most reactive site that was found, however scarce, so a face with few such sites can seem as reactive as one with many. Steps, grain boundaries, dirt, later reactions, the precursor's decomposition in the gas and the growth of nuclei are left out, so a ratio of first steps' rates isn't a film's selectivity. This method's transition states missed our check against measurements: r²SCAN+rVV10 put 18 of 19, mostly of small molecules on silicon and metals, lower against the gas than experiments do, and was off by 0.38 eV on average (76% of their mean size, or 3.7 decades in a rate at 250 °C), and rev-vdW-DF2 by 0.30 eV (59%). A second check judged r²SCAN+rVV10's mean errors by pass marks that we fixed beforehand. Its measurements are mostly of small molecules, and its desorptions mostly of weakly bound ones, near 200 K. The 55 free-energy barriers to desorption from metals were 22% off, mostly too high, which passes, but is no better than guessing one value for all (rev-vdW-DF2 was 30% off, mostly too low, and misses). Without Au and Ag r²SCAN+rVV10's error is 32%, which would miss. The 31 on bare oxides and graphite were 18% off, which passes (rev-vdW-DF2 was 29% off, and misses). The 20 prefactors of desorption were 1.5 decades off, mostly too high, which only just passes, but is no better than guessing one value for all. The 16 free-energy barriers to a first reaction on metals were 26% off, mostly too low, which misses (rev-vdW-DF2 was 26% off, mostly too low, and misses). The 14 free-energy barriers to a layer's decomposition on metals were 51% off, mostly too high, which misses, and is no better than guessing one value for all (rev-vdW-DF2 was 50% off, and misses). The worst was four times too high, in a perfect layer that left its fragments no free site, and 3 more layers gave no value. The 10 chances that a precursor reacts at a collision were 4.2 decades off, too high in 8, which misses, and is no better than guessing one value for all (rev-vdW-DF2 was 4.0 decades off, too high in 8, and misses). About half of those references are our estimates from the dose that saturates a face, whereas the calculation is for its best site. The 12 chances that H₂ or CH₄ reacts at a collision with a metal were 1.6 decades off, too high in 12, which passes (rev-vdW-DF2 was 1.0 decades off, too high in 10, and passes). The 43 full layers' densities were 27% off, which misses. On metals the outcome was right for 42 of 43 molecules that react on heating, and 18 of 27 that leave whole, which misses. Another 5 of its slowest cases hadn't ended. No rate was checked for a precursor of Mo, Ru or Hf, on a native oxide, or for any precursor on a layer. The Si₃N₄ slab isn't in its lowest form. The values here count from the slab as it was prepared, unless they say otherwise.", "definitions": "Energies are electronic ones, in eV, with no zero-point term. A binding energy, a top and a reaction energy count from the surface and the molecule apart, and are negative where they lie lower. A reaction's top is its highest saddle, or what stands in for one, and its products may lie higher still. Its barrier is that top above the whole molecule's bound state, as it's given. No barrier was searched between that state and the gas or a path's start, so the desorption barrier is taken as the binding's size. A reaction's values are those of the site where its path was followed, and its product may lie lower at another. A table of the fastest reaction's rates takes each method's own fastest at each temperature. But on a layer each reaction's way in from the gas was followed too, and gives the top where it's the harder step. A layer's loss counts from the intact layer, with any co-reactant apart. It's that of one of the better-held molecules, so a weaker one may go sooner, and the last ones later. A method that has no value for it is given r²SCAN+rVV10's in the fates. Those and the uptakes are a freshly dosed layer's, before any co-reactant. A star marks what is bound to the surface, and ·H a molecule or ligand that has taken up a hydrogen.", "rates": {"about": "Rates are by transition-state theory, from each named method's energies on r²SCAN+rVV10's structures, with a value for each temperature. The spread is the range of the methods' logarithms. rev-vdW-DF2 and optB88-vdW are close kin, so their agreement shows little. Gases are ideal, with their translation, rigid rotation, symmetry number and spin. Calculated vibrations are r²SCAN+rVV10's harmonic ones, of the whole molecule and of the surface's light atoms that it engages. A small imaginary one counts as real, and any under 50 cm⁻¹ is raised to that. Vibrations from the clean face are r²SCAN+rVV10's harmonic ones for the same sort of state without the inhibitor, so they leave out any entropy that crowding takes. Estimated vibrations come from a rule of ours, which turns a gas's rigid motions into soft vibrations and is fitted to calculated ones, so their prefactors are only typical ones. On 919 calculated states, most of them outside that fit, it misses the free energy's thermal part by 12% on average (about 13-fold in a rate at 280 °C), and by far more with bulky ligands, so it's shifted to match a like calculated state where there is one. Every site is taken to cover 0.2 nm², to match the calculated one, to ignore its neighbours and to trap each molecule that strikes it while it's empty. Desorption follows from that by detailed balance. “At once” marks a constant over kT/h, about 10¹³ s⁻¹, where this theory fails and no spread is given. A reaction's rate is how fast an unreacted site is converted for good, if that were its only reaction. A product can fall back until its by-product leaves, or until a further step uses it up, which is assumed to take a second. Only the time that a site spends unreacted is counted, unless a reaction's note says otherwise, so a rate can exceed that step's. A reaction with no barrier, whose product lies below the bound molecule, is taken straight from the gas, with no wait as that molecule, so its rate is an upper limit. A layer's group that leaves as a molecule counts as lost only once it's in the gas. An H atom that splits off an arriving molecule on a metal is assumed not to return. The rate includes the wait for a molecule, so it can't exceed the collisions, and methods that all reach that limit may still differ on the barrier. Tunnelling, other conformers and a weakly bound molecule's free gliding are left out, so the spread isn't the whole error. These are single steps on an ideal face, and not rates of growth.", "celsius": [250, 400, 550], "pressures_Pa": {"precursor": 10, "inhibitor": 100, "co-reactant": 100}}, "surfaces": {"Mo(110)": {"is": "bare Mo(110)", "work_function_eV": {"r²SCAN+rVV10": 4.74}}, "Si₃N₄": {"is": "amorphous Si₃N₄ with 4.3 NH₂ and 4.3 NH per nm²", "note": "This is one patch of 1.2 nm² of one glass, whose sites differ from each other and from other patches'. Its top has tetrahedra that share an edge, which may be unusually reactive.", "slab's_band_edges_from_the_vacuum_eV": {"r²SCAN+rVV10": {"highest_filled": -4.53, "lowest_empty": -0.76}, "HSE06-D3(BJ)": {"highest_filled": -5.15, "lowest_empty": -0.75}}}}, "precursor_on_the_clean_surfaces": {"Mo(110)": {"cell": "1.12 nm², 64 atoms before the gas, 3×3 k-points and 540 eV", "doubts": ["Some of these results are doubtful; see the notes after them."], "whole_molecule": {"held_by": "4 bonds between its Mo and the face's Mo, 4 bonds between its O and the face's Mo and 5 bonds between its Cl and the face's Mo", "shortest_distances_Å": {"its Mo to the face's Mo": 2.39, "its O to the face's Mo": 1.91, "its Cl to the face's Mo": 2.51}, "its_most_stretched_bond": "Mo–Cl, by 27%", "bader_charge_of_the_bound_molecule_e": -2.42, "binding_energy_eV": {"r²SCAN+rVV10": -5.06, "rev-vdW-DF2": -4.54, "optB88-vdW": -4.52, "spread": "0.54 eV (11%)"}, "vibrations": "calculated", "desorption": {"log10_prefactor_per_second_at_400_C": 17.6, "log10_rate_constant_per_second": {"r²SCAN+rVV10": [-30.1, -19.5, -12.7], "rev-vdW-DF2": [-25.1, -15.5, -9.5], "optB88-vdW": [-24.9, -15.4, -9.4], "spread": [5.2, 4.1, 3.3]}}}, "fastest_reaction_by_r²SCAN+rVV10_at_400_C": {"equation": "MoO₂Cl₂ → MoO₂Cl* + Cl*", "doubts": ["Some of these results are doubtful; see the notes after them."], "sort": "scission of its Mo–Cl bond", "bader_charge_of_the_gas's_atoms_at_its_end_e": -2.71, "vibrations": "calculated", "notes_on_the_results": {"doubts": ["No barrier was found on the path to its product, so its rate is an upper limit.", "Its reaction energy is that of a lower form of the product, to which no way was calculated."]}}, "other_reactions": [{"equation": "MoO₂Cl₂ → MoOCl* + O* + Cl*, in which further bonds part too", "doubts": ["Some of these results are doubtful; see the notes after them."], "notes_on_the_results": {"doubts": ["Another proposed path, which might be lower, came to nothing in DFT.", "One of its bonds parts where no saddle was located, so its saddle is that of another stage.", "Bonds other than its own changed too, and the energies include that."]}}], "notes_on_the_results": {"doubts": ["The bound molecule has a bond far longer than in the gas (Mo–Cl, by 27%), so it's only loosely called whole.", "The single point of the bound molecule has a force of 0.18 eV/Å, where the run that made its structure had 0.02. That run had no spin, and the single point has moments."]}}, "Si₃N₄": "It isn't given here."}, "inhibitor_on_the_clean_surfaces": {"Mo(110)": {"cell": "1.12 nm², 64 atoms before the gas, 3×3 k-points and 540 eV", "whole_molecule": {"held_by": "2 bonds between its Si and the face's Mo and 4 bonds between its O and the face's Mo", "shortest_distances_Å": {"its Si to the face's Mo": 2.63, "its O to the face's Mo": 2.21}, "its_most_stretched_bond": "Si–O, by 18%", "bader_charge_of_the_bound_molecule_e": -0.87, "binding_energy_eV": {"r²SCAN+rVV10": -2.02, "rev-vdW-DF2": -1.74, "optB88-vdW": -1.74, "spread": "0.28 eV (14%)"}, "vibrations": "calculated", "desorption": {"log10_prefactor_per_second_at_400_C": 20.3, "log10_rate_constant_per_second": {"r²SCAN+rVV10": [1.7, 5.9, 8.5], "rev-vdW-DF2": [4.3, 7.9, 10.2], "optB88-vdW": [4.3, 7.9, 10.1], "spread": [2.6, 2.0, 1.7]}}}, "fastest_reaction_by_r²SCAN+rVV10_at_400_C": {"equation": "Si(nBu)(OH)₃ → C₄H₁₁O₃Si* + H*, by O–H scission", "doubts": ["Some of these results are doubtful; see the notes after them."], "sort": "scission of its O–H bond", "lengths_at_its_top_Å": {"O–H, parting": 1.16}, "bader_charge_of_the_gas's_atoms_at_its_end_e": -1.28, "vibrations": "calculated and estimated", "log10_prefactor_per_second_at_400_C": 14.2, "notes_on_the_results": {"doubts": ["Its reaction energy is that of a lower form of the product, to which no way was calculated."]}}, "other_reactions": [{"equation": "Si(nBu)(OH)₃ → Si(nBu)(OH)₂* + OH*", "doubts": ["Some of these results are doubtful; see the notes after them."], "notes_on_the_results": {"doubts": ["At 400 °C its product mostly falls back.", "Its reaction energy is that of a lower form of the product, to which no way was calculated."]}}]}, "Si₃N₄": {"cell": "1.16 nm², 105 atoms before the gas, 1×1 k-points and 540 eV", "whole_molecule": {"held_by": "2 hydrogen bonds between its H and the face's N and 1 hydrogen bond between its O and the face's H", "shortest_distances_Å": {"its H to the face's N": 1.81, "its O to the face's H": 2.09}, "its_most_stretched_bond": "O–H, by 4%", "bader_charge_of_the_bound_molecule_e": -0.1, "binding_energy_eV": {"r²SCAN+rVV10": -1.44, "rev-vdW-DF2": -1.32, "optB88-vdW": -1.54, "HSE06-D3(BJ)": -1.54, "ωB97M-V": -1.42, "spread": "0.22 eV (15%)"}, "vibrations": "calculated", "desorption": {"log10_prefactor_per_second_at_400_C": 20.0, "log10_rate_constant_per_second": {"r²SCAN+rVV10": [7.2, 10.1, 11.9], "rev-vdW-DF2": [8.4, 11.0, 12.7], "optB88-vdW": [6.3, 9.3, 11.3], "HSE06-D3(BJ)": [6.3, 9.4, 11.3], "ωB97M-V": [7.5, 10.3, 12.1], "spread": [2.1, 1.7, 1.4]}}}, "fastest_reaction_by_r²SCAN+rVV10_at_400_C": {"equation": "NH₂* + Si(nBu)(OH)₃ → C₄H₁₁O₃Si* + NH₃", "sort": "condensation of its O–H with the face's N–H group", "lengths_at_its_top_Å": {"O–H, parting": 1.69, "H–N, forming": 1.05, "Si–O, forming": 2.51}, "desorption_barrier_of_the_by_product_eV": {"r²SCAN+rVV10": 0.42, "rev-vdW-DF2": 0.36, "optB88-vdW": 0.43, "HSE06-D3(BJ)": 0.4, "ωB97M-V": 0.42, "spread": "0.07 eV (17%)"}, "vibrations": "calculated and estimated", "log10_prefactor_per_second_at_400_C": 12.3}, "other_reactions": [{"equation": "Si(nBu)(OH)₃ → C₄H₁₁O₃Si* + H*, by O–H scission, opening one of the face's Si–N bonds", "doubts": ["Some of these results are doubtful; see the notes after them."], "r²SCAN+rVV10": {"reaction_energy_eV": -2.11}, "notes_on_the_results": {"doubts": ["At 400 °C its product mostly falls back.", "On its path the molecule comes near its periodic image, so the values include that contact.", "Its reaction energy is that of a lower form of the product, to which no way was calculated."]}}, {"equation": "N–H* + Si(nBu)(OH)₃ → N–Si(nBu)(OH)₂* + H₂O"}]}}, "inhibitor_layers": {"Si₃N₄": {"form": "a layer of SiC₄H₁₁O₃ from Si(nBu)(OH)₃, held by O–Si bonds, in place of some of the face's NH₂ (Si(nBu)(OH)₃ + NH₂* → SiC₄H₁₁O₃* + NH₃)", "molecules_in_the_cell": 4, "molecules_per_nm2": 3.4, "height_Å": 6.3, "bonds_to_the_face": {"O–Si": {"for_each_molecule": 1.0, "mean_Å": 1.63}}, "hydrogen_bonds": {"the face's N–H to its O": {"for_each_molecule": 0.8, "mean_Å": 2.15}, "its O–H to the face's N": {"for_each_molecule": 0.8, "mean_Å": 1.95}}, "share_of_the_face_hidden_from_above": 0.95, "widest_opening_from_above_Å": 1.1, "widest_opening_with_one_missing_Å": 4.2, "face's_protons_left_in_the_cell": {"N–H": 7}, "energy_of_adding_the_first_eV": {"r²SCAN+rVV10": -1.64, "rev-vdW-DF2": -1.54, "optB88-vdW": -1.74, "HSE06-D3(BJ)": -1.75, "ωB97M-V": -1.65, "spread": "0.21 eV (13%)"}, "loss_by_heat": {"equation": "C₄H₁₁O₃Si* + H* → C₄H₁₀ + H₂O₃Si*", "reaction_energy_with_the_by_product_in_the_gas_eV": {"r²SCAN+rVV10": 0.07, "rev-vdW-DF2": 0.13, "optB88-vdW": 0.28, "HSE06-D3(BJ)": 0.12, "ωB97M-V": 0.04, "spread": "0.24 eV"}, "vibrations": "calculated"}, "loss_by_H₂": {"equation": "C₄H₁₁O₃Si* + H₂ → Si(nBu)(OH)₃ + H*", "reaction_energy_with_the_by_product_in_the_gas_eV": {"r²SCAN+rVV10": 2.5, "rev-vdW-DF2": 2.35, "optB88-vdW": 2.67, "HSE06-D3(BJ)": 2.47, "ωB97M-V": 2.47, "spread": "0.32 eV (13%)"}, "vibrations": "calculated"}}}, "precursor_on_a_full_layer": {"Mo(110)": {"cell": "1.54 nm², with 240 atoms in the slab and its layer, 2×2 k-points and a cutoff of 540 eV", "doubts": ["Some of these results are doubtful; see the notes after them."], "not_searched": ["The products of scission of its Mo–O bond didn't keep their bonds as DFT relaxed them."], "whole_molecule": {"held_by": "the charge that it has traded with the surface, with no bond or hydrogen bond, going by distances", "shortest_distances_Å": {"its Mo to an inhibitor's H": 3.1}, "height_of_its_Mo_above_the_undisturbed_layer's_highest_heavy_atom_Å": 1.6, "bader_charge_of_the_bound_molecule_e": -0.41, "binding_energy_eV": {"r²SCAN+rVV10": -0.89, "rev-vdW-DF2": -0.82, "optB88-vdW": -0.99, "spread": "0.17 eV (19%)"}, "vibrations": "estimated", "desorption": {"log10_prefactor_per_second_at_400_C": 16.4, "log10_rate_constant_per_second": {"r²SCAN+rVV10": [9.2, 10.9, 11.9], "rev-vdW-DF2": [9.9, 11.4, 12.3], "optB88-vdW": [8.2, 10.1, 11.2], "spread": [1.7, 1.3, 1.1]}}}, "notes_on_the_results": {"doubts": ["A proton of the surface has already moved in the bound state, from which no path was searched, so a barrier from it is an upper limit, and a rate that waits on it a lower one.", "The bound precursor is partly or wholly an ion, with no bond to the face or the layer. Such ions repel, so this binding holds only for about one to a cell, and doesn't show that they would fill the sites. No hybrid checked that transfer of charge, which semilocal functionals tend to overstate.", "The search met a form of the layer that lies 0.82 eV below the one that it was given, and its energies count from that.", "Other bonds changed too, or an inhibitor was pushed up, and the energies include that."]}}, "Si₃N₄": {"cell": "1.16 nm², with 169 atoms in the slab and its layer, 1×1 k-points and a cutoff of 540 eV", "whole_molecule": {"held_by": "bonding of its Mo to an inhibitor's O and hydrogen bonding of its Cl to an inhibitor's H", "shortest_distances_Å": {"its Cl to an inhibitor's H": 2.44, "its Mo to an inhibitor's O": 2.25}, "height_of_its_Mo_above_the_undisturbed_layer's_highest_heavy_atom_Å": -1.9, "bader_charge_of_the_bound_molecule_e": -0.08, "binding_energy_eV": {"r²SCAN+rVV10": -0.59, "rev-vdW-DF2": -0.32, "optB88-vdW": -0.59, "HSE06-D3(BJ)": -0.58, "ωB97M-V": -0.69, "spread": "0.37 eV (63%)"}, "vibrations": "estimated", "desorption": {"log10_rate_constant_per_second": {"r²SCAN+rVV10": [12.3, "at once", "at once"], "rev-vdW-DF2": ["at once", "at once", "at once"], "optB88-vdW": [12.4, "at once", "at once"], "HSE06-D3(BJ)": [12.5, "at once", "at once"], "ωB97M-V": [11.4, 12.9, "at once"]}}}, "other_reactions": [{"equation": "N–H* + MoO₂Cl₂ → N–MoO₂Cl* + HCl", "doubts": ["Some of these results are doubtful; see the notes after them."], "r²SCAN+rVV10": {"reaction_energy_with_the_by_product_in_the_gas_eV": 1.1}, "notes_on_the_results": {"doubts": ["Its saddle wasn't followed down to the reactants and the products.", "Other bonds changed too, or an inhibitor was pushed up, and the energies include that."]}}]}}, "precursor_on_a_layer_with_one_molecule_missing": {"Si₃N₄": {"cell": "1.16 nm², with 153 atoms in the slab and its layer, 1×1 k-points and a cutoff of 540 eV", "whole_molecule": {"held_by": "bonding of its Mo to the face's N, bonding of its Mo to an inhibitor's O and hydrogen bonding of its Cl to an inhibitor's H", "shortest_distances_Å": {"its Cl to an inhibitor's H": 2.32, "its Mo to an inhibitor's O": 2.46, "its Mo to the face's N": 2.21}, "height_of_its_Mo_above_the_undisturbed_layer's_highest_heavy_atom_Å": -4.1, "bader_charge_of_the_bound_molecule_e": -0.24, "binding_energy_eV": {"r²SCAN+rVV10": -1.3, "rev-vdW-DF2": -1.09, "optB88-vdW": -1.35, "HSE06-D3(BJ)": -1.38, "ωB97M-V": -1.4, "spread": "0.31 eV (24%)"}, "vibrations": "estimated", "desorption": {"log10_prefactor_per_second_at_400_C": 18.1, "log10_rate_constant_per_second": {"r²SCAN+rVV10": [6.0, 8.7, 10.4], "rev-vdW-DF2": [8.0, 10.3, 11.7], "optB88-vdW": [5.4, 8.3, 10.1], "HSE06-D3(BJ)": [5.1, 8.1, 9.9], "ωB97M-V": [5.0, 8.0, 9.8], "spread": [3.0, 2.3, 1.9]}}}, "fastest_reaction_by_r²SCAN+rVV10_at_400_C": {"equation": "N–H* + MoO₂Cl₂ → N–MoO₂Cl* + HCl", "doubts": ["Some of these results are doubtful; see the notes after them."], "sort": "exchange of its Cl with the face's N–H", "lengths_at_its_top_Å": {"N–H, parting": 1.38, "Mo–Cl, parting": 2.51, "Mo–N, forming": 2.12}, "reaction_energy_with_the_by_product_in_the_gas_eV": {"r²SCAN+rVV10": 0.0, "rev-vdW-DF2": 0.06, "optB88-vdW": -0.07, "HSE06-D3(BJ)": -0.19, "ωB97M-V": -0.01, "spread": "0.25 eV"}, "vibrations": "calculated and estimated", "log10_prefactor_per_second_at_400_C": 13.2, "notes_on_the_results": {"doubts": ["Its saddle wasn't followed down to the reactants and the products.", "In the learned potential its products didn't keep the equation's bonds while they lay together on the surface, so only their energy apart is given.", "The search met a form of the layer that lies 0.21 eV below the one that it was given, and its energies count from that."]}}, "other_reactions": [{"equation": "[C₄H₁₀O₃Si]H* + MoO₂Cl₂ → [C₄H₁₀O₃Si]MoO₂Cl* + HCl, where the inhibitor's group is in square brackets", "r²SCAN+rVV10": {"reaction_energy_with_the_by_product_in_the_gas_eV": -0.26}, "notes_on_the_results": {"doubts": ["The search met a form of the layer that lies 0.21 eV below the one that it was given, and its energies count from that."]}}], "notes_on_the_results": {"doubts": ["The search met a form of the layer that lies 0.21 eV below the one that it was given, and its energies count from that."]}}}}